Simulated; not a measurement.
{"formula": "WS2", "space_group": "R3m", "property": "point defect", "of": {"defect": "Mo on W's site"}, "method": {"name": "r²SCAN+rVV10 supercell at one k-point, searched from several starting structures in PBEsol, corrected for its size, and set against HSE06's band edges", "program": "VASP 6.6.1, with our DFT code for the band edges and the permittivity, and pydefect 0.10.1 for the correction", "known_error": "This sort of defect wasn't checked systematically, but donors' levels deeper than 0.1 eV were 0.4 eV from measured ones on average, and anion vacancies' 0.6 eV; formation energies were 0.5 eV off for Schottky and Frenkel pairs, nearly all in halides, and a like calculation of neutral oxygen vacancies was 0.8 eV off."}, "notes": ["Charges from +2 to 0 were calculated, in a supercell of 48 atoms whose images lie 9.6 Å apart. There, at one mean-value k-point, away from Γ, VASP relaxed eight defect structures with PBEsol, and then, with r²SCAN+rVV10, the best at each charge that the defect held. A relaxation stops, often at its first step in the second functional, once it is predicted to gain under 4 meV more in the first or 8 meV in the second, and that gain is counted. One that runs out of steps may have up to 50 meV left. The size correction (after Kumagai and Oba) uses a static permittivity of 5.5 to 13.4 by axis.", "Only the nearest neighbours are listed, so longer bonds may be left out.", "The remaining notes are on the crystal's structure and ground state.", "The gap in r²SCAN+rVV10 is typically 20 to 30% too narrow, by our tests.", "With spin–orbit coupling a gap in r²SCAN+rVV10 is usually too narrow, so it needn't be nearer the real one than the gap without."], "caution": "Some of these results are doubtful; see the notes after them.", "values": {"host_band_gap_eV": 1.61, "stable_charges": [0], "further_charges_may_be_stable": true, "transition_levels": [], "formation_energy_with_fermi_level_at_valence_band_top_eV": {"0": -0.04}, "formation_energy_with_fermi_level_in_mid_gap_eV": -0.04, "growth_for_these_energies": {"favours_the_defect": "most", "chemical_potentials_from_elements_at_0_K_eV": {"Mo": -0.23, "W": 0.0}, "in_equilibrium_with": ["solid WMoS₄ from the Materials Project"]}}, "structure": {"cell": {"a": 3.172, "c": 18.714}, "sites": [["W", "3a", 0, 0, 0], ["S", "3a", 0, 0, 0.2499], ["S", "3a", 0, 0, 0.4168]], "relaxed_in": "r²SCAN+rVV10", "starting_structure": "a measured one from the Crystallography Open Database"}, "ground_state": {"method": "r²SCAN+rVV10", "program": "our DFT code", "energy_above_hull_meV_per_atom": 0, "magnetic_order": "none"}, "notes_on_the_results": {"notes": ["Aligned by the mean electrostatic potential, HSE06's valence-band top lies 0.23 eV below r²SCAN+rVV10's, and its conduction-band bottom 0.20 eV above r²SCAN+rVV10's, whose gap is 1.18 eV with the supercell's settings. These values leave out spin–orbit coupling, which narrows the ground state's gap by 0.13 eV. Unless it is said below, a deep level stays put while those edges move, so its depth changes by that edge's shift.", "The defect is neutral at every Fermi level, with no level in the gap.", "At a charge of 0, it has 6 S at 2.40 Å, where W had 6 S at 2.41 Å.", "Where Mo has a partly filled d or f shell, its levels are less sure, since r²SCAN misplaces such a shell. No run was made at a negative charge, since the search stops where PBEsol shows no level of the defect's own for more electrons, so such a state isn't ruled out.", "When neutral it costs about nothing, so it mixes freely with the host."]}, "run_times": {"this_property": ["Our DFT code, r²SCAN single point, 2 runs (3 atoms): 2 s (196 k-points) and 3 s (722 k-points) on 4 vCPUs (AMD EPYC).", "Our DFT code, r²SCAN single point with band energies, 3 runs (3 atoms): from 3 s (196 k-points, bands at 37 k-points) to 4 s (196 k-points, bands at 151 k-points) on 4 vCPUs (AMD EPYC), summing to 10 s.", "Our DFT code, HSE06 single point with band energies (3 atoms, 432 k-points, bands at 2 k-points): 15 s on 16 vCPUs (AMD EPYC).", "Our DFT code, r²SCAN DFPT Γ-point phonons, permittivity and Born charges with their ground state (3 atoms, 338 k-points, further k-points of its own for the field's response): 11 s on 4 vCPUs (AMD EPYC).", "pydefect, finite-size charge corrections, 3 runs: 2 s each on 4 vCPUs (AMD EPYC), summing to 6 s.", "Its runs, timed or not, include those on the perfect crystal, and any on an element, but not those behind its hull of competing phases."]}}